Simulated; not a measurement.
{"formula": "PbTi2O6", "space_group": "C2/m", "property": "point defect", "of": {"defect": "interstitial O"}, "method": {"name": "HSE06 supercell at one k-point, with the atoms held where r²SCAN left them after a search in PBEsol, and corrected for its size", "program": "VASP 6.6.1, with our DFT code for the band gap and the permittivities, and pydefect 0.10.1 for the correction"}, "notes": ["Charges from +4 to −2 were calculated, in a supercell of 72 atoms whose images lie 9.8 Å apart. There, at one mean-value k-point, away from Γ, VASP relaxed 22 defect structures with PBEsol, and then, with r²SCAN, the best at each charge that the defect held. A relaxation stops, often at its first step in the second functional, once it is predicted to gain under 4 meV more in the first or 8 meV in the second, and that gain is counted. One that runs out of steps may have up to 50 meV left. The size correction (after Kumagai and Oba) uses a static permittivity of 19 to 50 by axis.", "Each charge's spin was chosen at a k-point that splits degenerate levels, and in PBEsol unless another came close there, so a higher one may be the true one. Only its likeliest places were calculated, so a lower one may have been missed. Only the nearest neighbours are listed, so longer bonds may be left out.", "The remaining notes are on the crystal's structure and ground state.", "The gap in r²SCAN is typically 20 to 30% too narrow, by our tests."], "caution": "Some of these results are doubtful; see the notes after them.", "values": {"host_band_gap_eV": 2.22, "stable_charges": [4, 3, 2, 1, 0], "transition_levels": [{"charges": "+4/+3", "above_valence_band_eV": 0.07, "below_conduction_band_eV": 2.16}, {"charges": "+3/+2", "above_valence_band_eV": 1.2, "below_conduction_band_eV": 1.03}, {"charges": "+2/+1", "above_valence_band_eV": 1.46, "below_conduction_band_eV": 0.76}, {"charges": "+1/0", "above_valence_band_eV": 2.05, "below_conduction_band_eV": 0.17}]}, "structure": {"cell": {"a": 9.827, "b": 3.657, "c": 6.711, "beta": 115.84}, "sites": [["Pb", "2a", 0, 0, 0], ["Ti", "4i", 0.177, 0, 0.6155], ["O", "4i", 0.0156, 0, 0.6932], ["O", "4i", 0.2899, 0, 0.4145], ["O", "4i", 0.3484, 0, 0.8946]], "relaxed_in": "r²SCAN", "starting_structure": "a calculated one, made by putting other elements into a structure from the Materials Project or the Crystallography Open Database and relaxing it with the learned potential PET-OMat"}, "ground_state": {"method": "r²SCAN", "program": "our DFT code", "energy_above_hull_meV_per_atom": 17, "magnetic_order": "none"}, "notes_on_the_results": {"notes": ["VASP then ran HSE06 on seven of the defect's structures and on the perfect cell, with the atoms held. Those are the states that were stable in r²SCAN or might become so, and the hybrid hasn't tested any other charge. The valence-band top is the perfect cell's highest level, moved by r²SCAN's step from its k-point to the true top, and the gap of 2.2 eV is HSE06's by our DFT code. These values leave out spin–orbit coupling, which widens the ground state's gap by 0.02 eV.", "As the Fermi level rises through the gap, the defect's charge goes from +4 to +3, then +2, then +1, then 0. (+4/+3) lies 0.07 eV above the valence-band top and 2.16 eV below the conduction-band bottom. (+3/+2) lies 1.20 eV above the valence-band top and 1.03 eV below the conduction-band bottom. (+2/+1) lies 1.46 eV above the valence-band top and 0.76 eV below the conduction-band bottom. (+1/0) lies 2.05 eV above the valence-band top and 0.17 eV below the conduction-band bottom. No negative state was found to be stable in the gap (though the crossing (0/−1) lies only 0.11 eV inside the conduction band).", "Counting from the valence-band top, the study from r²SCAN's energies, in the same gap, has (+4/+3) at 0.40 eV; (+3/+2) at 1.17 eV; (+2/+1) at 1.24 eV; (+1/0) at 1.84 eV.", "At a charge of 0, it has 1 O at 1.40 Å. At a charge of +1, with one unpaired electron and 82% of the atoms' spin on two O, it has 1 O at 1.34 Å. At a charge of +2, it has 2 O at 1.40 to 1.50 Å. At a charge of +3, with one unpaired electron and 91% of the atoms' spin on three O, it has 2 O at 1.37 Å, and one O atom has moved 0.9 Å towards it. At a charge of +4, it has 2 O at 1.29 to 1.32 Å, and one O atom has moved 1.2 Å towards it.", "At a charge of +4, HSE06 leaves a force of 1.9 eV/Å, net of any in the perfect cell, on an atom, so that state might gain up to some tenths of an eV by relaxing.", "That near the valence-band top, and at so high a charge, (+4/+3) may not lie in the gap at all, given the error of the correction for the cell's size.", "In the study in r²SCAN, the last hole at a charge of +4 is bound hardly more deeply, if at all, than one that traps itself in the perfect crystal, which gains 0.36 eV with its self-interaction avoided. So it may belong or pass to the host, and that charge may not be stable."], "on_the_method": {"known_error": "This sort of defect wasn't checked systematically, but donors' levels deeper than 0.1 eV were 0.3 eV from measured ones on average, and anion vacancies' 0.5 eV."}}, "run_times": {"this_property": ["Our DFT code, r²SCAN single point (9 atoms, 100 k-points): 9 s on 4 vCPUs (Intel Xeon Platinum 8488C).", "Our DFT code, HSE06 single point with band energies (9 atoms, 144 k-points, bands at 1 k-point): 53 s on 16 vCPUs (AMD EPYC).", "Our DFT code, r²SCAN single point with band energies (9 atoms, 225 k-points, bands at 4 k-points): 12 s on 4 vCPUs (AMD EPYC).", "Our DFT code, r²SCAN DFPT Γ-point phonons, permittivity and Born charges with their ground state (9 atoms, 144 k-points, further k-points of its own for the field's response): 31 s on 16 vCPUs (AMD EPYC).", "pydefect, finite-size charge corrections, 29 runs: 2 to 4 s each on 4 vCPUs, summing to 65 s.", "Its runs, timed or not, include those on the perfect crystal, and the semilocal search for the defect's structures."]}}